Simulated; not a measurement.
{"series": "Core levels after adsorption of NHx on Ru(0001), with a full layer of H in fcc hollows", "what_changes": "the number of H", "about": "These values are gathered from the members' own records, and the series may have further members that aren't given here. A pair of members is compared in the methods that have both. The methods disagree on it if two put it in opposite orders, each by more than any stated margin, and it's otherwise too close to tell if one is within that margin. Signs are counted likewise. A percentage is null where the mean size is within the margin. Agreement between methods doesn't show that they're right.", "quantities": [{"quantity": "N 1s binding energy from the Fermi level, in eV", "methods_and_checks": ["Plane-wave PAW DFT in VASP 6.6.1, as the difference of total energies with and without a core hole, corrected on a surface for the hole's periodic images. Each functional takes the same structure, which r²SCAN+rVV10 in our DFT code relaxed, mostly from a learned potential's proposal. Each element's binding energies are tied to one measured line, so the functionals' agreement on their size shows little, and it's their changes between members that test them. The runs have a frozen core, and on our test molecules r²SCAN's 2p shifts of Al, Si, P and S were on average 6 to 7% larger than all-electron PySCF's, by up to 0.6 eV, and some metals' were off by as large a share or more. A small shift whose initial- and final-state parts nearly cancel can be off by a larger one. A member with unlike atoms of an element gives the sort that its note names. Unless the quantity names an element, that atom can be of another element from one member to the next, as the one that binds comes first. Outside metals each face has its own zero, its vacuum level, so a change of binding energy between faces includes that of their potentials, and spectra wouldn't show it as it stands. Members can differ in their site and coverage, and their own records have the known errors."], "members": [{"member": "N", "note": "1s of N, bonded to 3 Ru of the surface", "r²SCAN": 396.47, "RPBE": 396.6, "PBEsol": 396.82}, {"member": "NH", "note": "1s of N in NH, bonded to H, and to 3 Ru of the surface", "r²SCAN": 397.41, "RPBE": 397.53, "PBEsol": 397.71}, {"member": "NH2", "note": "1s of N in NH2, bonded to 2 H, and to 2 Ru of the surface", "r²SCAN": 398.11, "RPBE": 398.18, "PBEsol": 398.29}], "agreement": {"margin": 0.1, "all methods": {"on_each_member's_sign": {"agree": 3, "disagree": 0}, "on_each_pair's_order": {"agree": 3, "disagree": 0}}, "RPBE against r²SCAN": {"on_each_member's_sign": {"agree": 3, "disagree": 0}, "on_each_pair's_order": {"agree": 3, "disagree": 0}, "mean_difference": 0.107, "mean_absolute_difference_as_percent_of_the_mean_size": 0.0, "mean_absolute_difference_in_changes_between_members_as_percent_of_their_mean_size": 3.7}, "PBEsol against r²SCAN": {"on_each_member's_sign": {"agree": 3, "disagree": 0}, "on_each_pair's_order": {"agree": 3, "disagree": 0}, "mean_difference": 0.277, "mean_absolute_difference_as_percent_of_the_mean_size": 0.1, "mean_absolute_difference_in_changes_between_members_as_percent_of_their_mean_size": 10.4}}}, {"quantity": "shift from the substrate's own line, of a surface atom that the species has changed, in eV", "methods_and_checks": ["Plane-wave PAW DFT in VASP 6.6.1, as the difference of total energies with and without a core hole, corrected on a surface for the hole's periodic images. Each functional takes the same structure, which r²SCAN+rVV10 in our DFT code relaxed, mostly from a learned potential's proposal. Each element's binding energies are tied to one measured line, so the functionals' agreement on their size shows little, and it's their changes between members that test them. The runs have a frozen core, and on our test molecules r²SCAN's 2p shifts of Al, Si, P and S were on average 6 to 7% larger than all-electron PySCF's, by up to 0.6 eV, and some metals' were off by as large a share or more. A small shift whose initial- and final-state parts nearly cancel can be off by a larger one. A member with unlike atoms of an element gives the sort that its note names. Unless the quantity names an element, that atom can be of another element from one member to the next, as the one that binds comes first. Outside metals each face has its own zero, its vacuum level, so a change of binding energy between faces includes that of their potentials, and spectra wouldn't show it as it stands. Members can differ in their site and coverage, and their own records have the known errors."], "members": [{"member": "N", "note": "3d5/2 of surface Ru bonded to 2 H and 9 Ru, and to N of the species", "r²SCAN": -0.07, "RPBE": -0.06, "PBEsol": -0.08}, {"member": "NH", "note": "3d5/2 of surface Ru bonded to 2 H and 9 Ru, and to N of the species", "r²SCAN": 0.01, "RPBE": 0.02, "PBEsol": -0.01}, {"member": "NH2", "note": "3d5/2 of surface Ru bonded to 2 H and 9 Ru, and to N of the species", "r²SCAN": 0.0, "RPBE": 0.01, "PBEsol": -0.01}], "agreement": {"margin": 0.1, "all methods": {"on_each_member's_sign": {"agree": 0, "disagree": 0, "too_close_to_tell": 3}, "on_each_pair's_order": {"agree": 0, "disagree": 0, "too_close_to_tell": 3}}, "RPBE against r²SCAN": {"on_each_member's_sign": {"agree": 0, "disagree": 0, "too_close_to_tell": 3}, "on_each_pair's_order": {"agree": 0, "disagree": 0, "too_close_to_tell": 3}, "mean_difference": 0.01, "mean_absolute_difference_as_percent_of_the_mean_size": null, "mean_absolute_difference_in_changes_between_members_as_percent_of_their_mean_size": null}, "PBEsol against r²SCAN": {"on_each_member's_sign": {"agree": 0, "disagree": 0, "too_close_to_tell": 3}, "on_each_pair's_order": {"agree": 0, "disagree": 0, "too_close_to_tell": 3}, "mean_difference": -0.0133, "mean_absolute_difference_as_percent_of_the_mean_size": null, "mean_absolute_difference_in_changes_between_members_as_percent_of_their_mean_size": null}}}]}